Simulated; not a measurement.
{"formula": "TlMnScF6", "space_group": "P312", "property": "magnetocrystalline anisotropy and orbital moments", "method": {"name": "r²SCAN with spin–orbit coupling, in the projected form, by second variation", "program": "dft", "known_error": "On insulators with first-row d³ or high-spin d⁵ ions in our tests, it missed the measured anisotropy by up to 0.35 meV per magnetic atom. On eight of those in the DFT code, second variation missed by up to 0.13 meV, which was half of that crystal's measured value, and gave the wrong sign for one with a tiny anisotropy. r²SCAN has no unique form for spins that can tilt. On 60 random magnets with small cells, in the DFT code but with older PAW data and coarser k-meshes, the spin–orbit part in its multicollinear form, which we trust less, differed from the projected form's by a median of 21%, and had the other sign for 6. In the projected form, second variation came within 10% of self-consistent runs for 56 of the 58 of those that had both."}, "notes": ["These values belong to the calculated collinear order, which may well not be the real one, and another order would have others.", "With so heavy an element, second variation can be a third off a self-consistent result.", "The anisotropy is for 0 K, and includes the dipolar energy. We haven't tested the orbital moments against measurements.", "The remaining notes are on the crystal's structure and ground state.", "In our tests on five chlorides and bromides, the gap in r²SCAN with a U was up to 1.5 eV too narrow. We have tested no fluoride, whose gap may be several eV too narrow.", "With spin–orbit coupling a gap in r²SCAN+U is usually too narrow, so it needn't be nearer the real one than the gap without.", "r²SCAN+U can choose the wrong magnetic order, or give one to a crystal that really has none."], "caution": "Some of these results are doubtful; see the notes after them.", "structure": {"cell": {"a": 5.632, "c": 5.809}, "sites": [["Tl", "1a", 0, 0, 0], ["Mn", "1d", "1/3", "2/3", 0.5], ["Sc", "1f", "2/3", "1/3", 0.5], ["F", "6l", 0.3912, 0.0133, 0.6918]], "relaxed_in": "r²SCAN+U (U = 1.7 eV on Mn)", "starting_structure": "a calculated one from the Alexandria database"}, "values": {"anisotropy_constant_MJ_per_m3": -0.0017, "anisotropy_energy_meV_per_magnetic_atom": -0.0016, "easy_plane_at_right_angles_to": "c", "direction_is_clear_of_the_known_error": false, "spin_magnetisation_T": 0.37, "orbital_moments_μB": {"spins along c": {"Mn": 0.002}, "spins along [1 −1 0]": {"Mn": 0.002}}}, "ground_state": {"method": "r²SCAN+U", "program": "dft", "energy_above_hull_meV_per_atom": 46, "magnetic_order": "ferromagnetic", "kind_of_order_is_decided_in_this_method": false}, "notes_on_the_results": {"notes": ["Spin–orbit coupling is added to the collinear state by second variation. In r²SCAN the spin moments within atomic spheres are Mn 4.26, F 0.03 μB. This calculation leaves out the U, so its moments and gap differ from the ground state's. Without spin–orbit coupling, and on a rough k-mesh, the gap is about 3.7 eV.", "The spins come out lying in the plane at right angles to c. Along c they cost 0.0016 meV per magnetic atom more, so K = −0.0017 MJ/m³, to within about 0.0001 from the k-points and their smearing. K is less than semilocal functionals usually miss by in an insulator, so which direction is easier isn't settled.", "In meV per magnetic atom, the energy along [1 −1 0] less that along c is made of +0.0093 from spin–orbit coupling in second variation and −0.0110 from the dipolar fields between the atoms (without a sample's shape). Half the change in each element's spin–orbit energy is Tl +0.0003, Mn +0.0045, Sc −0.0001, F +0.0044. That splits what two elements cause together equally between them, and would add up to the first part if second order were exact.", "Orbital moments are means over a site's atoms, projected on orthogonalised (Löwdin) atomic orbitals, in second variation, and positive where parallel to the atom's spin.", "The anisotropy field 2|K|/M would be 0.0114 T, but no field, magnetic hardness or energy product is given as a value, since K's sign isn't settled.", "The dipolar part is summed over the spin density of the run without spin–orbit coupling. It leaves out each atom's field on itself, taking an atom to be all the points that lie nearest to it. With touching spheres as the atoms, it would be −0.0046 meV per magnetic atom, in place of −0.0110.", "In its projected form, r²SCAN sees the spin density only along the direction that is being tested, so a tilt of the spins away from that direction has no exchange field.", "The finest k-mesh has 512 points, with a smearing of 0.05 eV. The directions are compared by their free energies at that smearing. The PAW data and the cutoff, of 627 eV, are the defaults of the DFT code.", "The remaining notes are on the crystal's structure and ground state.", "The magnetic order is undecided, since the lowest states are too close to rank with confidence.", "The gap depends on the order: in r²SCAN+U and on the same k-points, another state, with opposed spins and no net moment, has a gap that is 0.19 eV wider."]}, "run_times": {"this_property": ["r²SCAN single point (9 atoms, 4×4×4 k-mesh, spin-polarised): 25 s on 4 vCPUs (Intel Xeon).", "NumPy and SciPy, dipolar sum over the spin density: 12 s on 4 vCPUs (Intel Xeon).", "r²SCAN single point with force-theorem magnetic anisotropy, continued from the converged state (9 atoms, 4×4×4 k-mesh, 8×8×8 k-mesh for the non-self-consistent bands, spin-polarised): 2.1 min on 4 vCPUs (Intel Xeon).", "Together these used 11 vCPU-minutes."]}}